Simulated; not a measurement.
{"formula": "Al7Te10", "space_group": "R32", "property": "refractive index and optical absorption", "method": {"name": "r²SCAN+rVV10 by independent particles, moved to HSE06's gap, without excitons, local fields, phonons or spin–orbit coupling", "program": "dft", "known_error": "In our tests on 54 crystals with direct gaps over 1.2 eV, it missed the refractive index measured below the gap by 3% on average, while Abbe numbers were about a quarter too high, and absorption near the edge was often only half the measured."}, "notes": ["If p, d or f levels of Te form a band edge, spin–orbit coupling mixes them, which can brighten a weak or forbidden transition, though not one that parity forbids, and can shrink the spread between polarisations.", "The onsets share the error of HSE06's gap. In our tests on 150 semiconductors to which it gave 1 to 4 eV, HSE06 missed the measured gap by 0.3 eV on average, and was up to about 1 eV too narrow in ionic ones.", "Coordinates of k are in the reciprocal axes of the conventional cell.", "The remaining notes are on the crystal's structure and ground state.", "The gap in r²SCAN+rVV10 is typically 20 to 30% too narrow, by our tests."], "caution": "Some of these results are doubtful; see the notes after them.", "structure": {"cell": {"a": 14.497, "c": 18.019}, "sites": [["Al", "6c", 0, 0, 0.0717], ["Al", "18f", 0.0048, 0.5905, 0.7487], ["Al", "18f", 0.0783, 0.8847, 0.2698], ["Te", "6c", 0, 0, 0.3294], ["Te", "9d", 0.4152, 0, 0], ["Te", "9e", 0.8255, 0, 0.5], ["Te", "18f", 0.0319, 0.5647, 0.3938], ["Te", "18f", 0.0574, 0.1919, 0.1289]], "relaxed_in": "r²SCAN+rVV10", "starting_structure": "a calculated one from the Materials Project"}, "values": {"refractive_index_at_long_wavelengths": 2.68, "electronic_permittivity": 7.18, "refractive_index_at_589_nm": 2.95, "refractive_index_at_589_nm_by_polarisation": {"across c": 2.94, "along c": 2.97}, "birefringence_at_long_wavelengths": 0.009, "birefringence_at_589_nm": 0.035, "abbe_number": null, "onset_of_direct_absorption_at_1_per_μm_eV": 2.28, "onset_above_band_gap_eV": 0.16, "onset_of_direct_absorption_at_10_per_μm_eV": 3.19, "direct_absorption_at_589_nm_per_μm": 0, "efficiency_of_an_ideal_solar_cell_0.5_μm_thick_by_direct_absorption_percent": 13.2}, "ground_state": {"method": "r²SCAN+rVV10", "program": "dft", "energy_above_hull_meV_per_atom": 0, "magnetic_order": "none"}, "notes_on_the_results": {"notes": ["Every transition is moved up by 0.39 eV, which makes the least direct gap 2.16 eV, as in HSE06. The band gap in HSE06 is 2.12 eV, and without phonons nothing is absorbed between the two.", "The transition across r²SCAN+rVV10's least direct gap, at a point near k = (0, 0.03, 0.81), is forbidden or nearly so: its Kane energy 2|p|²/m is under 0.01 eV. The first transition at that point whose mean Kane energy is 1 eV or more lies 1.29 eV higher.", "Some polarisation reaches 1 per μm at 2.24 eV, and at 2.36 eV all of them do, a spread of 0.12 eV. By axis, it is first reached at 2.36 eV across c and 2.24 eV along c. In between, the strongest absorption falls back to 1.4 per μm, at 2.35 eV.", "Up to 9 eV, the mean ε₂, smoothed, has a peak of 15 at 4.9 eV.", "The mean index rises by 0.2388 from 656 to 486 nm, for an Abbe number of 8.2, which doesn't count, since the crystal absorbs at or near those wavelengths.", "Sunlight (AM1.5G) offers 12.1 mA/cm² above the band gap of 2.12 eV, of which a film 500 nm thick on a mirror, with no reflection at its front, absorbs 7.9. With only the radiative loss of a perfect absorber with that gap, a film's efficiency would be 13.2%.", "Spin–orbit coupling, which is left out, narrows the least direct gap by 0.11 eV, and may move the onsets by as much. The absorption at 589 nm could then be much stronger."]}, "run_times": {"this_property": ["HSE06 single point with band energies (34 atoms, 2×2×2 k-mesh, bands at 3 k-points): 70 s on 32 vCPUs (AMD EPYC).", "r²SCAN+rVV10 single point with independent-particle optics, 2 runs (34 atoms, 3×3×3 k-mesh): 70 s (1 k-point for the optics, 66 empty bands) and 12 min (188 empty bands) on 16 vCPUs.", "Together these used 4.1 vCPU-hours."]}}